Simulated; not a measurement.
{"formula": "KLi2CuI4", "space_group": "I-42m", "property": "Bader charges", "method": {"name": "r²SCAN+rVV10, with Bader's analysis of the density", "program": "our DFT code", "known_error": "In our tests on over 100 crystals, our DFT code's and VASP's mean charges of an element differed by 0.01 e in the median, and by about 0.3 e at most, in perchlorates, where our DFT code's match a calculation with all the electrons."}, "notes": ["A Bader charge is not an oxidation state: in a salt it's usually smaller, and in an alloy it also counts how the atoms share the space.", "Our own script averages the atoms' charges, and gives any maximum of the density on a bond between two like atoms of a non-metal or metalloid to those atoms.", "The values leave out spin–orbit coupling.", "The remaining notes are on the crystal's structure and ground state.", "r²SCAN binds monovalent Cu in halides too weakly against divalent Cu and the metal, by 0.3 to 0.5 eV for each Cu atom in our tests against measurement. So it makes the real CuCl, CuBr and CuI unstable, and halides with less Cu too stable.", "r²SCAN+rVV10 puts Cu's and Ag's filled d levels too high, so such a compound's gap is typically 1 to 2 eV too narrow, and can close."], "structure": {"cell": {"a": 7.547, "c": 9.005}, "sites": [["K", "2a", 0, 0, 0], ["Li", "4d", 0, 0.5, 0.25], ["Cu", "2b", 0, 0, 0.5], ["I", "8i", 0.2038, 0.2038, 0.342]], "relaxed_in": "r²SCAN+rVV10", "starting_structure": "a calculated one from the Alexandria database"}, "values": {"mean_charges_e": {"K": 0.83, "Li": 0.9, "Cu": 0.38, "I": -0.75}, "mean_basin_volumes_Å3": {"K": 22.1, "Li": 4.6, "Cu": 15.9, "I": 52.3}}, "ground_state": {"method": "r²SCAN+rVV10", "program": "our DFT code", "energy_above_hull_meV_per_atom": 52, "magnetic_order": "none"}, "run_times": {"this_property": ["Our DFT code, r²SCAN+rVV10 single point with Bader charges (8 atoms, 144 k-points): 33 s on 4 vCPUs (Intel Xeon)."]}}